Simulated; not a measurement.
{"formula": "Mg3ZnO4", "space_group": "P-43m", "property": "doping limits", "method": {"name": "r²SCAN supercells of the charged native defects, at one k-point, corrected for their size, and set against HSE06's band edges", "program": "VASP 6.6.1, with our DFT code for the band edges and the permittivity, and pydefect 0.10.1 for the correction", "known_error": "Where two crystals' limits differed by 0.75 eV or more, the one with the lower value had reached the higher measured carrier density in 26 of 26 p-type pairs, mostly against three oxides, and 36 of 47 n-type ones, and in wide gaps the limits can be too hopeful by 0.7 eV or more."}, "notes": ["The limits are from vacancies of Mg, Zn and O; interstitial Mg, Zn and O; the antisites O on Mg, O on Zn, Mg on O and Zn on O. Net charges are in brackets, with any spin. With its electrons paired, each is taken at its usual charges, or, if it has none, at growing charges of both signs, up to one that is too great for it, and beyond 4 only as far as its ions' full charges lead. Unpaired electrons are tried where one of those states has a level for them. A listed state needn't be the defect's stable one anywhere in the gap, and at a high charge may include carriers that the host traps beside it. The supercell has 72 atoms, and its images lie 10.2 Å apart. There, at one mean-value k-point, away from Γ, VASP relaxed 63 defect structures with PBEsol, and then, with r²SCAN, each defect's best at each charge that it held. A relaxation stops, often at its first step in the second functional, once it is predicted to gain under 4 meV more in the first or 8 meV in the second, and that gain is counted. One that runs out of steps may have up to 50 meV left. The size correction (after Kumagai and Oba) uses a static permittivity of 6.3.", "A limit is the Fermi level at which the first of these native defects costs nothing, and says nothing of whether a dopant dissolves or is shallow.", "The remaining notes are on the crystal's structure and ground state.", "The gap in r²SCAN is typically 20 to 30% too narrow, by our tests."], "caution": "Some of these results are doubtful; see the notes after them.", "values": {"host_band_gap_eV": 4.45, "p_type_limit_above_valence_band_eV": 0.27, "n_type_limit_below_conduction_band_eV": -1.09, "growth_for_these_limits": "the best for each doping", "are_only_lower_bounds": true}, "structure": {"cell": {"a": 4.557}, "sites": [["Mg", "3c", 0, 0.5, 0.5], ["Zn", "1a", 0, 0, 0], ["O", "4e", 0.2518, 0.2518, 0.2518]], "relaxed_in": "r²SCAN", "starting_structure": "a calculated one from the Alexandria database"}, "ground_state": {"method": "r²SCAN", "program": "our DFT code", "energy_above_hull_meV_per_atom": 107, "magnetic_order": "none"}, "notes_on_the_results": {"notes": ["Aligned by the mean electrostatic potential, HSE06's valence-band top lies 0.87 eV below r²SCAN's, and its conduction-band bottom 0.23 eV above r²SCAN's, whose gap is 3.36 eV with the supercell's settings. The chemical potentials are bounded by the crystal's competing phases, calculated in our DFT code with r²SCAN at 0 K, and by O₂ at 1000 K and 1 bar, with free energies from CODATA and the NIST-JANAF tables. Any lower form of its own formula is ignored. These energies put the crystal 107 meV per atom above its competing phases of other formulas, so it is taken as level with them, which narrows the chemical potentials' range or fixes them. No growth is in equilibrium with so unstable a crystal. Its own atoms' chemical potentials are on average 0.11 eV higher than those that are used, and one element's may be many times that, which could shift a limit either way.", "p-type limit: 0.27 eV, counted from the valence-band top into the gap. With the Fermi level there, interstitial Zn (2+) costs nothing. This is with chemical potentials, counted from the elements at 0 K, of −4.85 eV for Mg, −2.17 eV for Zn and −1.10 eV for O, in equilibrium with O₂ gas at 1000 K and 1 bar, solid MgO from the Materials Project and solid ZnO from the Materials Project.", "In that growth, with the Fermi level at the valence-band top, the formation energies, in the order in which the donors would pin it, are −0.53 eV for interstitial Zn (2+), −0.07 eV for interstitial Mg (2+), −0.05 eV for the O vacancy (2+), 2.34 eV for Zn on O (4+), 2.12 eV for Zn on O (3+, spin 1/2), 2.86 eV for Mg on O (4+), 3.40 eV for Mg on O (3+, spin 1/2), 2.79 eV for Zn on O (2+), 2.01 eV for the O vacancy (+, spin 1/2), 4.27 eV for O on Mg (2+), 4.34 eV for O on Zn (2+, spin 1), 4.80 eV for Mg on O (2+), 3.35 eV for interstitial Zn (+, spin 1/2), 4.01 eV for interstitial Mg (+, spin 1/2), 4.48 eV for O on Mg (+, spin 1/2) and 4.95 eV for O on Zn (+, spin 1/2). Where a defect costs more at a greater charge, by these energies it never takes that charge with the Fermi level in the gap. Interstitial Zn (2+) has 4 O at 1.93 Å.", "n-type limit: −1.09 eV, counted from the conduction-band bottom into the gap, and so inside the band. Only with the Fermi level there would the Mg vacancy (2−) cost nothing. This is with chemical potentials, counted from the elements at 0 K, of −2.67 eV for Mg, 0.00 eV for Zn and −3.27 eV for O, in equilibrium with elemental Zn, solid MgO from the Materials Project and solid ZnO from the Materials Project.", "In that growth, with the Fermi level at the conduction-band bottom, the formation energies, in the order in which the acceptors would pin it, are 2.18 eV for the Mg vacancy (2−), 2.45 eV for the Zn vacancy (2−), 3.37 eV for interstitial O (2−), 8.07 eV for O on Mg (4−), 8.27 eV for O on Zn (4−), 7.49 eV for O on Zn (3−, spin 1/2), 7.52 eV for O on Mg (3−, spin 1/2), 6.43 eV for O on Mg (2−), 13.27 eV for Zn on O (4−), 6.73 eV for O on Zn (2−), 10.66 eV for Zn on O (3−, spin 1/2), 3.93 eV for the Mg vacancy (−, spin 1/2), 4.05 eV for interstitial O (−, spin 1/2), 4.22 eV for the Zn vacancy (−, spin 1/2), 8.85 eV for Zn on O (2−), 7.22 eV for Zn on O (−, spin 3/2), 7.94 eV for O on Mg (−, spin 1/2) and 8.06 eV for O on Zn (−, spin 1/2). Where a defect costs more at a greater charge, by these energies it never takes that charge with the Fermi level in the gap. Around the Mg vacancy (2−), its 4 nearest O (at first 1.97 Å away) move about 0.25 Å outwards.", "HSE06 often falls short in a gap this wide. DD-RSH-CAM, a hybrid whose exact exchange follows the crystal's screening in r²SCAN, puts the band edges 6.5 eV apart, by our DFT code and without spin–orbit coupling. In oxides that is often 0.5 eV or more too wide. With its edges in place of HSE06's, the same defects would give a p-type limit of 1.84 eV and an n-type limit of −0.64 eV. In our tests on four oxides and nitrides, published n-type limits lay within about 0.2 eV of DD-RSH-CAM's, and three p-type ones between the two hybrids'.", "O on Mg (4+), O on Mg (3+), O on Zn (4+) and O on Zn (3+) are left out, since each doesn't hold that charge here, and takes electrons from the valence band or from distant atoms. Mg on O (2−) and Mg on O (−) are left out, since each doesn't hold that charge here, and gives electrons to the conduction band or to distant atoms. Whether a defect holds a charge was tested only in PBEsol or r²SCAN, so a state that is left out might be held with the Fermi level between r²SCAN's band edge and HSE06's. Both limits lie beyond r²SCAN's own band edges, so such a state could pin the Fermi level sooner. A hole or an electron in a wide orbital that is made of a band's own states is taken to move with that band's edge from r²SCAN to HSE06. The formation energies above include that change, which is 0.23 eV for interstitial Mg (+, spin 1/2), 0.23 eV for interstitial Zn (+, spin 1/2), 0.45 eV for Zn on O (2−), 0.45 eV for Zn on O (4−) and 0.45 eV for Zn on O (3−, spin 1/2). Far inside a band, a charge state that wasn't calculated can form first. So may one that the defect doesn't hold at the band's edge. Such a limit can therefore be too hopeful, by up to about 1 eV.", "A self-trapped hole in the perfect crystal, which isn't counted here, costs nothing with the Fermi level 0.42 eV above the valence-band top, so by this method it pins the Fermi level there first.", "The remaining notes are on the crystal's structure and ground state.", "Another structure of this formula, one from the Materials Project in space group Pm-3m, lies 85 meV per atom below the crystal."]}, "run_times": {"this_property": ["Our DFT code, r²SCAN single point (8 atoms, 5×5×5 k-mesh): 5 s on 4 vCPUs (AMD EPYC).", "Our DFT code, HSE06 single point with band energies (8 atoms, 54 k-points, bands at 1 k-point): 9 s on 16 vCPUs (AMD EPYC).", "Our DFT code, r²SCAN single point with band energies (8 atoms, 256 k-points, bands at 4 k-points): 7 s on 4 vCPUs (AMD EPYC).", "Our DFT code, r²SCAN DFPT Γ-point phonons, permittivity and Born charges with their ground state (8 atoms, 5×5×5 k-mesh, further k-points of its own for the field's response): 24 s on 4 vCPUs (AMD EPYC).", "pydefect, finite-size charge corrections, 99 runs: 2 to 3 s each on 4 vCPUs (AMD EPYC), summing to 3.7 min.", "Our DFT code, r²SCAN DFPT permittivity and Born charges with their ground state (8 atoms, 5×5×5 k-mesh, further k-points of its own for the field's response): 13 s on 4 vCPUs (AMD EPYC).", "Our DFT code, RPA@r²SCAN dielectric matrix at one q-point with its ground state (8 atoms, 4 k-points, 850 empty bands, 150 eV screening cutoff): 11 s on 4 vCPUs (AMD EPYC).", "Our DFT code, DD-RSH-CAM single point (8 atoms, 54 k-points): 9 s on 16 vCPUs (AMD EPYC).", "Our DFT code, DD-RSH-CAM's screened stand-in single point with band energies (8 atoms, 54 k-points, bands at 1 k-point): 12 s on 16 vCPUs (AMD EPYC).", "Its runs, timed or not, include those on the perfect crystal, and any on an element, but not those behind its hull of competing phases."]}}